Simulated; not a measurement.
{"formula": "MnPtO4", "space_group": "P2_1/c", "property": "magnetic ordering temperature, exchange couplings and magnons", "method": {"name": "r²SCAN+U (U = 1.7 eV on Mn) fit to collinear orders' energies, with a classical Monte Carlo", "program": "The DFT code and UppASD 6.0.2", "known_error": "On oxides and fluorides with a U it was mostly too low, and came within a quarter of the measured ordering temperature for 7 of 9 in our first test but only 1 of 11 in a second, where it gave 0.1 to 2 times the measured one, and it was far too high for a ferromagnetic iodide."}, "notes": ["The couplings are from the energies of collinear orders, with the relaxed crystal held. 21 runs were made, in cells of up to 24 atoms. The k-meshes have 80 to 160 points.", "The magnons are from linear spin-wave theory without anisotropy.", "The Curie–Weiss temperature is much rougher than an ordering temperature, and can have the wrong sign where couplings compete.", "A coupling's neighbours are the number of such pairs that an atom of its first site has, on average.", "With the same couplings, quantum spins S would have mean-field and Curie–Weiss temperatures (S + 1)/S times as large as these classical ones.", "With a U the couplings and magnons may still be too strong. Classical spins order too low, which can hide that in the temperature.", "The values leave out spin–orbit coupling.", "The remaining notes are on the crystal's structure and ground state.", "In our tests on oxides, the gap in r²SCAN with a U missed measured ones by 0.5 eV on average, and was about as often too wide as too narrow.", "r²SCAN+U can choose the wrong magnetic order, or give one to a crystal that really has none."], "values": {"neel_temperature_K": 49, "mean_field_temperature_K": 72, "curie_weiss_temperature_K": -16, "model_keeps_the_order": true, "magnon_bandwidth_meV": 21, "fastest_magnon_speed_km_per_s": 5.6, "slowest_magnon_speed_km_per_s": 1.7, "mean_spins_with_what_they_induce_μB": {"Mn": 3.0}, "chief_couplings": [{"pair": "Mn–Mn", "distance_Å": 3.5, "neighbours": 4, "spins": "opposed", "J_meV": -3.39}, {"pair": "Mn–Mn", "distance_Å": 5.31, "neighbours": 2, "spins": "parallel", "J_meV": -0.71}, {"pair": "Mn–Mn", "distance_Å": 5.31, "neighbours": 2, "spins": "parallel", "J_meV": -0.56}, {"pair": "Mn–Mn", "distance_Å": 5.51, "neighbours": 4, "spins": "opposed", "J_meV": 0.53}, {"pair": "Mn–Mn", "distance_Å": 6.02, "neighbours": 2, "spins": "parallel", "J_meV": -0.26}, {"pair": "Mn–Mn", "distance_Å": 6.99, "neighbours": 2, "spins": "parallel", "J_meV": 2.79}, {"pair": "Mn–Mn", "distance_Å": 6.99, "neighbours": 2, "spins": "parallel", "J_meV": 2.34}]}, "structure": {"cell": {"a": 5.301, "b": 4.554, "c": 5.313, "beta": 110.84}, "sites": [["Mn", "2a", 0, 0, 0], ["Pt", "2d", 0.5, 0, 0.5], ["O", "4e", 0.1307, 0.1807, 0.3439], ["O", "4e", 0.3518, 0.6549, 0.6247]], "relaxed_in": "r²SCAN+U (U = 1.7 eV on Mn)", "starting_structure": "a calculated one from the Alexandria database"}, "ground_state": {"method": "r²SCAN+U", "program": "dft", "energy_above_hull_meV_per_atom": 6, "magnetic_order": "antiferromagnetic"}, "notes_on_the_results": {"notes": ["They are fitted to E = −Σ J e·e over pairs of unit vectors, so a positive J favours parallel spins. There are 8 couplings, out to 7.0 Å, which take in those of longer bonds. Of the couplings, 1 is too small to tell from none, and taken as none. The fit has no separate term for 2 bonds within that reach, the shortest at 6.99 Å, so their couplings are either missing or taken in by others. The fit misses the energies by 0.15 meV per spin, where those energies span 18 meV per spin.", "All of one atom's couplings add up to: Mn +18.6 meV. In such a sum each counts as positive where it favours this order. In the model, parallel spins lie 11 meV per spin above this order, with the structure held.", "In the model this order is stable against every small turn, so no spiral, canting or other order lies lower."]}, "run_times": {"this_property": ["r²SCAN+U single point, 20 runs (spin-polarised): from 13 s to 25 s (both of those: 24 atoms, 105 k-points) on 16 vCPUs (AMD EPYC), summing to 6.1 min.", "r²SCAN+U single point (12 atoms, 160 k-points, spin-polarised): 24 s on 4 vCPUs (AMD EPYC).", "UppASD, classical Heisenberg Monte Carlo temperature scan with the model's ground state and spin waves (2 spins and 18 couplings per cell, supercells of some thousands of spins): 21 s on 16 vCPUs (AMD EPYC).", "Together these used 1.7 vCPU-hours."]}}